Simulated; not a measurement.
{"formula": "Be2Si2AsP3", "space_group": "C2", "property": "point defect", "of": {"defect": "C on As's site"}, "method": {"name": "r²SCAN supercell at one k-point, searched from several starting structures in PBEsol, corrected for its size, and set against HSE06's band edges", "program": "VASP 6.6.1, with our DFT code for the band edges and the permittivity, and pydefect 0.10.1 for the correction", "known_error": "Twenty-four acceptors' levels were 0.26 eV from measured ones on average, and mostly too deep; formation energies were 0.5 eV off for Schottky and Frenkel pairs, nearly all in halides, and a like calculation of neutral oxygen vacancies was 0.8 eV off."}, "notes": ["Charges from +1 to −1 were calculated, in a supercell of 48 atoms whose images lie 9.7 Å apart. There, at one mean-value k-point, away from Γ, VASP relaxed eight defect structures with PBEsol, and then, with r²SCAN, the best at each charge that the defect held. A relaxation stops, often at its first step in the second functional, once it is predicted to gain under 4 meV more in the first or 8 meV in the second, and that gain is counted. One that runs out of steps may have up to 50 meV left. The size correction (after Kumagai and Oba) uses a static permittivity of 9.9 to 10.3 by axis.", "Only the nearest neighbours are listed, so longer bonds may be left out.", "The remaining notes are on the crystal's structure and ground state.", "The gap in r²SCAN is typically 20 to 30% too narrow, by our tests."], "structure": {"cell": {"a": 11.519, "b": 5.168, "c": 5.174, "beta": 116.53}, "sites": [["Be", "4c", 0.128, 0, 0.8702], ["Si", "4c", 0.1268, 0.4867, 0.3824], ["As", "2a", 0, 0.761, 0], ["P", "2b", 0, 0.2283, 0.5], ["P", "4c", 0.25, 0.2424, 0.2379]], "relaxed_in": "r²SCAN", "starting_structure": "a calculated one from the Open Quantum Materials Database"}, "values": {"host_band_gap_eV": 1.68, "stable_charges": [0, -1], "transition_levels": [{"charges": "0/-1", "above_valence_band_eV": 0.06, "below_conduction_band_eV": 1.62, "kind": "shallow acceptor"}], "formation_energy_with_fermi_level_at_valence_band_top_eV": {"0": 2.47, "-1": 2.53}, "formation_energy_with_fermi_level_in_mid_gap_eV": 1.69, "growth_for_these_energies": {"favours_the_defect": "most", "chemical_potentials_from_elements_at_0_K_eV": {"C": -0.13, "As": -0.17}, "in_equilibrium_with": ["solid BeSiAs₂ from the Materials Project", "solid BeAs₂ (structure by analogy)", "solid Be₂C from the Materials Project", "solid SiC from the Materials Project"]}}, "ground_state": {"method": "r²SCAN", "program": "our DFT code", "energy_above_hull_meV_per_atom": 4, "magnetic_order": "none"}, "notes_on_the_results": {"notes": ["Aligned by the mean electrostatic potential, HSE06's valence-band top lies 0.31 eV below r²SCAN's, and its conduction-band bottom 0.08 eV above r²SCAN's, whose gap is 1.29 eV with the supercell's settings. Unless it is said below, a deep level stays put while those edges move, so its depth changes by that edge's shift.", "The level (0/−1) is shallow: no deeper state of its hole was found by a search that began in PBEsol, and a hydrogen-like model with a calculated band mass of 0.45 free-electron masses binds it by roughly 0.061 eV.", "At a charge of −1, it has 2 Be at 1.87 Å and 2 Si at 1.88 Å, where As had 2 Be at 2.24 Å and 2 Si at 2.34 Å.", "These energies put the crystal 4 meV per atom above its competing phases of other formulas, which is within the functional's error, so it is taken as level with them, which narrows the chemical potentials' range or fixes them."]}, "run_times": {"this_property": ["Our DFT code, r²SCAN single point (8 atoms, 75 k-points): 9 s on 4 vCPUs (AMD EPYC).", "Our DFT code, HSE06 single point with band energies (8 atoms, 128 k-points, bands at 1 k-point): 62 s on 16 vCPUs (AMD EPYC).", "Our DFT code, r²SCAN single point with band energies (8 atoms, 128 k-points, bands at 4 k-points): 11 s on 4 vCPUs (AMD EPYC).", "Our DFT code, r²SCAN DFPT Γ-point phonons, permittivity and Born charges with their ground state (8 atoms, 144 k-points, 9×9×9 k-mesh for the density and further k-points of its own for the field's response): 47 s on 16 vCPUs (AMD EPYC).", "pydefect, finite-size charge corrections, 7 runs: 2 to 3 s each on 4 vCPUs (AMD EPYC), summing to 19 s.", "Its runs, timed or not, include those on the perfect crystal, and any on an element, but not those behind its hull of competing phases."]}}